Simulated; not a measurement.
{"series": "Scattering at the faces of W (bcc), with about 8 C atoms on each nm², laid at random and annealed", "what_changes": "the face", "about": "These values are gathered from the members' own records, and the series may have further members that aren't given here. A pair of members is compared in the methods that have both. The methods disagree on it if two put it in opposite orders, each by more than any stated margin, and it's otherwise too close to tell if one is within that margin. Signs are counted likewise. A percentage is null where the mean size is within the margin. Agreement between methods doesn't show that they're right.", "quantities": [{"quantity": "drift_lost", "methods_and_checks": ["Plane-wave PAW DFT in the DFT code gave the probabilities with which the face reflects each Bloch state at the Fermi level of a half-infinite crystal into each other one. Boltzmann's equation then gave what that costs a current along the face, with the crystal's own band velocities and one mean free path for all states. Nothing is fitted. Structures were relaxed in r²SCAN (with rVV10 under a sheet), in cells about 1 nm wide, but for steps and ordered layers. A learned potential first relaxed any defects and roughness, and annealed or melted any cover that was laid at random, which may have ordered. All methods share those structures. Faces and their endings were chosen by their geometry, and not by their energies. drift_lost is 0 for a face that keeps every electron's velocity along it, and 1 for a diffuse one, and it passes 1 where electrons are turned back. One minus it is the specularity that gives a thick film the same resistivity under Fuchs' boundary condition on this crystal's own Fermi surface. That isn't the one that the free-electron formula would fit, nor the share that keeps its wavevector. The added resistivity times the thickness is for one such face on a film that is much thicker than the mean free path, and doesn't depend on that path. Both are means over the current's directions in the face, unless one is named. A point defect's cross-section is the rise in drift_lost over the flat bare face's, times the area for each defect. The atoms are frozen. Left out are roughness on scales beyond the cell, any conduction by surface states or by a covering layer itself, collisions while an electron lingers at the face, and a thin film's own quantised bands. This method missed its lab check. The main method differed from 14 measured rises in resistivity of thin single-crystal films, of 6 elemental metals, by a factor of 1.8 on average (all too low), with a guessed roughness or cover and the other face diffuse. In the one magnet it was over fourfold too low. It differed from 12 measured effects of covering or roughening a face by a factor of 2.0 on average, and on differences between one metal's covers did hardly better than predicting none. Nearly all of those measurements are from one laboratory. No compound has a firm check. Earlier calculations of scattering at faces missed too. For adsorbates in eight small cells, a cutoff of 570 eV, a thicker slab and a denser self-consistent mesh each moved drift_lost by at most 1.5%, four times the summed k-points by at most 3% (but one bare face's by 7%), and a deeper and finer relaxation by at most 6%. Cells 1.5 times as wide moved it by at most 3% for four rough faces and by +13% for an oxidised one, and raised four lone adsorbates' cross-sections by 0 to 23%. A smearing of 0.2 eV can itself change a face's reflections. Quantum wave packets, in tight-binding models fitted to DFT, were run on wide unrelaxed films 4 to 10 nm thick, with a lifetime of 15 fs. Their rise over the bulk's resistivity was the following multiple of this model's for the same finite film: 1.07 to 1.4 for rough Cu(111) and Cu(100), 1.4 to 1.6 for rough Rh(111), 1.6 to 2.4 for rough Mo(100), 0.8 to 0.9 for flat Cu(111), 1.2 to 1.3 for flat Rh(111), and 1.6 to 1.9 for flat Mo(100). On flat Cu(100) they gave a rise of 2 to 4%, where this model gives under 0.5%."], "members": [{"member": "W(110)", "note": "Its two samples' drift_lost differs by 0.10.", "r²SCAN": 0.689, "PBEsol": 0.729, "LAK": 0.671, "PBEsol+SOC": 0.731}, {"member": "W(100)", "note": "In this cell the flat bare face is reconstructed, with its outermost atoms 0.27 Å rms off the crystal's period. It may differ in another cell or when warm.", "r²SCAN": 0.787, "PBEsol": 0.786, "LAK": 0.834, "PBEsol+SOC": 0.749}], "agreement": {"margin": 0.02, "all methods": {"on_each_member's_sign": {"agree": 2, "disagree": 0}, "on_each_pair's_order": {"agree": 0, "disagree": 0, "too_close_to_tell": 1}}, "PBEsol against r²SCAN": {"on_each_member's_sign": {"agree": 2, "disagree": 0}, "on_each_pair's_order": {"agree": 1, "disagree": 0}, "mean_difference": 0.0195, "mean_absolute_difference_as_percent_of_the_mean_size": 2.8, "mean_absolute_difference_in_changes_between_members_as_percent_of_their_mean_size": 41.8}, "LAK against r²SCAN": {"on_each_member's_sign": {"agree": 2, "disagree": 0}, "on_each_pair's_order": {"agree": 1, "disagree": 0}, "mean_difference": 0.0145, "mean_absolute_difference_as_percent_of_the_mean_size": 4.4, "mean_absolute_difference_in_changes_between_members_as_percent_of_their_mean_size": 66.3}, "PBEsol+SOC against r²SCAN": {"on_each_member's_sign": {"agree": 2, "disagree": 0}, "on_each_pair's_order": {"agree": 0, "disagree": 0, "too_close_to_tell": 1}, "mean_difference": 0.002, "mean_absolute_difference_as_percent_of_the_mean_size": 5.4, "mean_absolute_difference_in_changes_between_members_as_percent_of_their_mean_size": 81.6}}}, {"quantity": "one face's added resistivity times the film's thickness, in µΩ cm nm", "methods_and_checks": ["Plane-wave PAW DFT in the DFT code gave the probabilities with which the face reflects each Bloch state at the Fermi level of a half-infinite crystal into each other one. Boltzmann's equation then gave what that costs a current along the face, with the crystal's own band velocities and one mean free path for all states. Nothing is fitted. Structures were relaxed in r²SCAN (with rVV10 under a sheet), in cells about 1 nm wide, but for steps and ordered layers. A learned potential first relaxed any defects and roughness, and annealed or melted any cover that was laid at random, which may have ordered. All methods share those structures. Faces and their endings were chosen by their geometry, and not by their energies. drift_lost is 0 for a face that keeps every electron's velocity along it, and 1 for a diffuse one, and it passes 1 where electrons are turned back. One minus it is the specularity that gives a thick film the same resistivity under Fuchs' boundary condition on this crystal's own Fermi surface. That isn't the one that the free-electron formula would fit, nor the share that keeps its wavevector. The added resistivity times the thickness is for one such face on a film that is much thicker than the mean free path, and doesn't depend on that path. Both are means over the current's directions in the face, unless one is named. A point defect's cross-section is the rise in drift_lost over the flat bare face's, times the area for each defect. The atoms are frozen. Left out are roughness on scales beyond the cell, any conduction by surface states or by a covering layer itself, collisions while an electron lingers at the face, and a thin film's own quantised bands. This method missed its lab check. The main method differed from 14 measured rises in resistivity of thin single-crystal films, of 6 elemental metals, by a factor of 1.8 on average (all too low), with a guessed roughness or cover and the other face diffuse. In the one magnet it was over fourfold too low. It differed from 12 measured effects of covering or roughening a face by a factor of 2.0 on average, and on differences between one metal's covers did hardly better than predicting none. Nearly all of those measurements are from one laboratory. No compound has a firm check. Earlier calculations of scattering at faces missed too. For adsorbates in eight small cells, a cutoff of 570 eV, a thicker slab and a denser self-consistent mesh each moved drift_lost by at most 1.5%, four times the summed k-points by at most 3% (but one bare face's by 7%), and a deeper and finer relaxation by at most 6%. Cells 1.5 times as wide moved it by at most 3% for four rough faces and by +13% for an oxidised one, and raised four lone adsorbates' cross-sections by 0 to 23%. A smearing of 0.2 eV can itself change a face's reflections. Quantum wave packets, in tight-binding models fitted to DFT, were run on wide unrelaxed films 4 to 10 nm thick, with a lifetime of 15 fs. Their rise over the bulk's resistivity was the following multiple of this model's for the same finite film: 1.07 to 1.4 for rough Cu(111) and Cu(100), 1.4 to 1.6 for rough Rh(111), 1.6 to 2.4 for rough Mo(100), 0.8 to 0.9 for flat Cu(111), 1.2 to 1.3 for flat Rh(111), and 1.6 to 1.9 for flat Mo(100). On flat Cu(100) they gave a rise of 2 to 4%, where this model gives under 0.5%."], "members": [{"member": "W(110)", "note": "Its two samples' drift_lost differs by 0.10.", "r²SCAN": 10.02, "PBEsol": 9.78, "LAK": 10.94, "PBEsol+SOC": 11.53}, {"member": "W(100)", "note": "In this cell the flat bare face is reconstructed, with its outermost atoms 0.27 Å rms off the crystal's period. It may differ in another cell or when warm.", "r²SCAN": 15.31, "PBEsol": 13.61, "LAK": 19.12, "PBEsol+SOC": 15.14}], "agreement": {"margin": 0.3, "all methods": {"on_each_member's_sign": {"agree": 2, "disagree": 0}, "on_each_pair's_order": {"agree": 1, "disagree": 0}}, "PBEsol against r²SCAN": {"on_each_member's_sign": {"agree": 2, "disagree": 0}, "on_each_pair's_order": {"agree": 1, "disagree": 0}, "mean_difference": -0.97, "mean_absolute_difference_as_percent_of_the_mean_size": 7.7, "mean_absolute_difference_in_changes_between_members_as_percent_of_their_mean_size": 27.6}, "LAK against r²SCAN": {"on_each_member's_sign": {"agree": 2, "disagree": 0}, "on_each_pair's_order": {"agree": 1, "disagree": 0}, "mean_difference": 2.37, "mean_absolute_difference_as_percent_of_the_mean_size": 18.7, "mean_absolute_difference_in_changes_between_members_as_percent_of_their_mean_size": 54.6}, "PBEsol+SOC against r²SCAN": {"on_each_member's_sign": {"agree": 2, "disagree": 0}, "on_each_pair's_order": {"agree": 1, "disagree": 0}, "mean_difference": 0.67, "mean_absolute_difference_as_percent_of_the_mean_size": 6.6, "mean_absolute_difference_in_changes_between_members_as_percent_of_their_mean_size": 31.8}}}]}